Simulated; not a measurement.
{"formula": "Ni8Ir2Ga", "space_group": "C2/m", "property": "Mössbauer parameters", "of": {"nucleus": "193Ir"}, "method": {"name": "r²SCAN", "program": "dft", "known_error": "These runs use the DFT code's usual PAW data, as the ground state did."}, "notes": ["The hyperfine field rests on the calculated magnetic order, leaves out its orbital and dipolar parts, which can be as large, and isn't given as a value. It has hardly been tested at this nucleus, and may be several times off.", "Spin–orbit coupling is left out, which can move the gradients at and beside Ir. In our tests it moved some heavy elements' by next to nothing, and Bi's in Bi₂Se₃ by over half.", "The gradients are those of the magnetic state, whose order, uneven filling of the orbitals or slight distortion can give a site a gradient or an asymmetry that the structure's symmetry forbids.", "The remaining notes are on the crystal's structure and ground state.", "r²SCAN can give a metal moments that are too large, or that the real one lacks, and can choose the wrong order."], "values": {"sites": {"Ir": {"isomer_shift_mm_per_s": 0.82, "quadrupole_splitting_mm_per_s": 0.52, "Vzz_1e21_V_per_m2": 3.15, "asymmetry": 0.64, "Vzz_axis": "along b", "contact_hyperfine_field_T": null}}}, "structure": {"cell": {"a": 12.898, "b": 3.587, "c": 5.681, "beta": 105.6}, "sites": [["Ni", "4i", 0.0877, 0, 0.4525], ["Ni", "4i", 0.181, 0, 0.915], ["Ni", "4i", 0.3665, 0, 0.8205], ["Ni", "4i", 0.4544, 0, 0.275], ["Ir", "4i", 0.2755, 0, 0.3591], ["Ga", "2a", 0, 0, 0]], "relaxed_in": "r²SCAN", "starting_structure": "a calculated one from the Alexandria database"}, "ground_state": {"method": "r²SCAN", "program": "dft", "energy_above_hull_meV_per_atom": 26, "magnetic_order": "ferromagnetic"}, "notes_on_the_results": {"notes": ["The parameters are for atoms at rest. Velocities are for the γ ray of 73 keV. The splitting has the sign of eQVzz, for the ground level's tabulated quadrupole moment Q of +751 mb (Stone, IAEA, INDC(NDS)-0833, 2021).", "At Ir the calculation gives a contact hyperfine field of −52.0 T, counted as positive along the crystal's net spin moment.", "By Löwdin's projections in the DFT code, Ir's d orbitals hold 8.02 electrons, and dxy + dx²−y² − (dxz + dyz)/2 − dz² is +0.04, with z along the axis of Vzz. These counts move charge from anions to cations, so they compare only between sites with like neighbours, and to about 0.03 electron. A positive imbalance makes Vzz more positive, but uneven p orbitals, which aren't counted, often outweigh it.", "The isomer shift is against Ir metal, from the density at the nucleus by a straight line that is fitted to the measured shifts of 7 sites. So few sites make the known error itself unsure, and five of them are complex ions, which we calculated in salts of our own choice."]}, "run_times": {"this_property": ["r²SCAN single point with electric field gradients (11 atoms, 1,440 k-points, spin-polarised): 2.6 min on 16 vCPUs (Intel Xeon).", "r²SCAN single point with electric field gradients on a coarser k-mesh as a check (11 atoms, 800 k-points, spin-polarised): 55 s on 16 vCPUs (Intel Xeon).", "r²SCAN single point (11 atoms, 800 k-points, spin-polarised): 1.7 min on 16 vCPUs (AMD EPYC).", "Together these used 83 vCPU-minutes."]}}